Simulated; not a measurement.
{"material": "perovskite SrZrO₃ with 2 Na for Sr and 1 O vacancy in 8 formula units, in the lowest arrangement found, stress-free", "wanted": "its permittivity, soft modes and gap, as a capacitor's dielectric", "series": ["perovskite SrMO₃ with 2 Na for Sr and 1 O vacancy in 8 formula units, in the lowest arrangement found, stress-free: M changes", "perovskite AZrO₃ with 2 Na for A and 1 O vacancy in 8 formula units, in the lowest arrangement found, stress-free: A changes", "perovskite SrZrO₃ with 2 M for Sr and 1 O vacancy in 8 formula units, in the lowest arrangement found, stress-free: M changes"], "method": "Plane-wave PAW DFT in VASP 6.6.1 (a patched build, r10 and r13), at 0 K and without spin, in a neutral periodic cell, Sr₆Na₂Zr₈O₂₃. It has a cutoff of 600 eV, mostly the GW potentials, a correction for Pulay stress, and 8 k-points, moved a quarter of a step off Γ. The learned potential PET-MAD relaxed all 7 distinct arrangements of the added and missing atoms. It then searched for distortions from 188 shaken starts, and PBEsol relaxed its lowest 6 minima and went on from the lowest. The arrangements had two searches, of which the second and longer favoured symmetric ones, and replaced the first only if PBEsol put it 3 meV per formula unit lower. As the cell repeats, its added Na atoms form endless rows of sites under 4 Å apart. Each functional relaxed the atoms and the lattice itself, and went on downhill wherever a vibration at Γ was unstable, alone or with a strain, whose stiffness was taken from the learned potential. So only distortions with this cell's period were tried. Force constants are by central differences: along all 114 directions in PBEsol, and along the soft and polar ones (31 in r²SCAN+rVV10 and 26 in the LDA) in the others, with PBEsol's between the rest. Optical permittivities and Born charges are by perturbation theory, which VASP doesn't have for meta-GGAs. So each permittivity that is labelled r²SCAN+rVV10 has that functional's structure and forces, but PBEsol's optical part and Born charges on that structure. For fields of 1 MV/cm, the atoms are relaxed at fixed strain under the field's forces on their zero-field Born charges, with the symmetry that the field leaves. Gaps are on a finer mesh through Γ. A hybrid's is for the r²SCAN+rVV10 structure, as PBEsol's gap there plus the hybrid's change from it on a coarse mesh. The dielectric-dependent hybrid is PBE0 with its share of exact exchange set to 1 over PBEsol's mean optical permittivity there. In r²SCAN+rVV10 the force on an atom of Na has a numerical ripple as it crosses the real-space grid. That was measured by sliding the whole crystal rigidly, at one k-point, and taken off the force constants, though some of it remains in the structure and in the values in a field. ", "definitions": "Permittivities are relative and at fixed strain, for one domain with classical ions at 0 K, and have no part from moving walls, hopping defects or carriers. a, b and c are the conventional axes of the ideal perovskite structure, as this cell deforms them. Where it shears them, values along a, b and c are along the three perpendicular directions that lie nearest to them. A mean is a third of the trace. A numerical range is for every force constant being 0.1 eV/Å² stiffer or softer, and a permittivity is given as over a value where a direction that carries a dipole is too flat to resolve. The permittivity between two fields is the change in electric displacement over the change in field, each applied to the relaxed cell. An axis's soft mode is the lowest transverse vibration that gives at least a tenth of the ions' permittivity along it, or else the one that gives most. Where several give about a tenth, a slight change in the forces can change which that is. A negative frequency is an imaginary one. A polar distortion is one that allows a polarisation which the ions on their ideal sites wouldn't, and may be only a dopant's off-centring. Shifts are from the nearest ideal sites, less the anions' mean shift. Their polarisation has no part from the electrons, and includes that of the atoms that move around a dopant or vacancy, which isn't ferroelectricity. Space groups hold within 0.012 Å, and coordinations are Hoppe's effective ones. A cell's framework is the bonds of the cations on Zr's sites, up to 1.3 times each one's mean length. The cell counts as its phase while it keeps most of the ideal framework's bonds, gains few others, and keeps roughly its shape, so it may be tilted, distorted, or rebuilt around a dopant.", "known_errors": ["Against measurements, where the first method is judged by marks that were set beforehand. In these checks alone, a cell with any polar distortion counts as having a 1/ε of 0, since none of the measured crystals is ferroelectric.", "1/ε of zirconates, hafnates, scandates and like perovskites at room temperature, in r²SCAN+rVV10, PBEsol and the LDA: 22 values are off by a mean 10%, 13% and 11%, or with signs −2.5%, −8% and −2.3% (mark 20%). That passes.", "1/ε between undoped oxides or their axes, in r²SCAN+rVV10, PBEsol and the LDA: 20 changes are off by 23%, 24% and 26% of their mean size (mark 50%); the sign is right in 20, 20 and 20 of 20 (mark 80%). That passes. Scored again afterwards, with each polar cell's own permittivity: 20 changes are off by 24%, 26% and 26% of their mean size; the sign is right in 20, 19 and 20 of 20.", "1/ε with doping or alloying, in rutile, perovskites and MgO, where Al in rutile has only a sign, in r²SCAN+rVV10, PBEsol and the LDA: 7 changes are off by 132%, 122% and 136% of their mean size (mark 50%); the sign is right in 8, 5 and 7 of 10 (mark 80%). That misses. Scored again afterwards, with each polar cell's own permittivity: 7 changes are off by 62%, 72% and 63% of their mean size; the sign is right in 8, 6 and 7 of 10.", "The permittivity in a field has no check against measurements for such oxides.", "Undoped oxides' soft modes at room temperature, in r²SCAN+rVV10, PBEsol and the LDA: 11 values are off by a mean 17%, 27% and 15%, or with signs −14%, −27% and −9% (mark 15%). That misses.", "Undoped oxides' lattice constants at room temperature, in r²SCAN+rVV10, PBEsol and the LDA: 12 values are off by a mean 0.2%, 0.3% and 1.2%, or with signs −0.2%, −0.3% and −1.2% (mark 0.5%). That passes.", "Undoped oxides' optical permittivity, which for the first method is PBEsol's on its structure, in r²SCAN+rVV10, PBEsol and the LDA: 7 values are off by a mean 15%, 16% and 15%, or with signs 15%, 16% and 15% (mark 10%). That misses.", "Undoped oxides' gaps, mostly optical ones, in HSE06, the dielectric-dependent hybrid, r²SCAN+rVV10, PBEsol and the LDA: 18 values are off by a mean 8%, 6%, 29%, 42% and 40%, or with signs −2.6%, 3.0%, −29%, −42% and −40% (mark 10%); 11 changes are off by 38%, 20%, 38%, 48% and 43% of their mean size (mark 50%); the sign is right in 10, 11, 10, 9 and 10 of 11 (mark 80%). That passes.", "A ferroelectric cell's permittivity is that of one frozen domain. So a dopant or strain that makes it more polar can lower it here, and yet raise it at room temperature, by bringing the Curie point nearer. No such permittivity has a check against measurements.", "A finer k-mesh moved a soft mode's force constant by up to 0.1 eV/Å² in rutile, anatase and SrTiO₃, which is about 3% of a permittivity of 100, and 30% of one of 1,000. Equivalent axes can differ by as much. Four cases were repeated whole on finer meshes, which moved their gaps by under 1%.", "In the first 63 repeats in Quantum ESPRESSO, with other potentials, PBEsol's 1/ε differed by a median 3%. Soft crystals differed more: KTaO₃'s permittivity was about 330 here and 2,500 there, and BaO's 109 and 75.", "A doped cell is one arrangement, and not an average over them. So the arrangement, and the cell's shape, can decide the sign of a change, and of a trend with the share.", "The learned potential slightly favours polar forms. Of the first 135 cells that were searched again from another seed, two ended lower, by 1 and 4 meV per formula unit. "], "doubts": ["Some of these results are doubtful; see the notes after them."], "static_permittivity_along_a_b_c": {"r²SCAN+rVV10": [32.9, 30.0, 32.6]}, "mean_static_permittivity": {"r²SCAN+rVV10": 31.9}, "principal_static_permittivities": {"r²SCAN+rVV10": [27.4, 32.9, 35.2]}, "its_share_of_the_ions'_permittivity": {"r²SCAN+rVV10": [0.21, 0.14, 0.17]}, "gap_eV": {"r²SCAN+rVV10": 3.25, "HSE06": 4.38, "dielectric-dependent hybrid": 4.87}, "dielectric-dependent_hybrid's_share_of_exact_exchange": 0.222, "space_group": {"r²SCAN+rVV10": "Pm, with a polar distortion", "PBEsol": "Pm, with a polar distortion", "LDA": "Pm, with a polar distortion"}, "a_b_c_A": {"r²SCAN+rVV10": [4.111, 4.084, 4.066]}, "angles_deg": {"r²SCAN+rVV10": [89.5, 90.0, 90.0]}, "volume_per_formula_unit_A3": {"r²SCAN+rVV10": 68.25}, "mean_polar_shift_of_Zr_along_a_b_c_A": {"r²SCAN+rVV10": [0.0, 0.014, 0.023]}, "polarisation_of_the_ions'_shifts_by_formal_charges_uC_per_cm2": {"r²SCAN+rVV10": 5.9}, "mean_angle_at_the_anions_that_join_octahedra_deg": {"r²SCAN+rVV10": 155.1}, "what_explains_them_in_r²SCAN+rVV10": {"by_element": {"Sr": {"mean_bond_A": 2.66, "shortest_bond_A": 2.441, "coordination": 7.8, "largest_shift_A": 0.27}, "Na": {"mean_bond_A": 2.501, "shortest_bond_A": 2.392, "coordination": 4.9, "largest_shift_A": 0.38}, "Zr": {"mean_bond_A": 2.081, "shortest_bond_A": 1.95, "coordination": 5.7, "largest_shift_A": 0.23}, "O": {"largest_shift_A": 0.69}}, "framework's_bonds": {"ideal": 46, "lost": 0, "new": 0}, "cations_on_the_sites_beside_each_anion_vacancy": ["Zr Zr"], "valence_edge": {"over_the_mean_potential_at_the_oxygen_cores_eV": 121.67, "elements'_shares": {"O": 0.96}}, "conduction_edge": {"over_the_mean_potential_at_the_oxygen_cores_eV": 124.92, "elements'_shares": {"Zr": 0.42, "O": 0.33, "Sr": 0.24}}}, "changes": {"from": "perovskite SrZrO₃, stress-free", "1000 over the mean static permittivity": {"r²SCAN+rVV10": 2.3, "methods_agree_on_the_sign": "yes"}, "the permittivity between fields of ±1 MV/cm along the most polarisable axis": {"r²SCAN+rVV10": -3.5, "methods_agree_on_the_sign": "yes"}, "the gap, in eV": {"r²SCAN+rVV10": -1.05, "HSE06": -0.97, "dielectric-dependent hybrid": -0.9, "methods_agree_on_the_sign": "yes"}}, "r²SCAN+rVV10_structure": {"cell_A": [[8.222, 0.0, 0.0], [0.0, 8.167, 0.039], [0.0, 0.039, 8.131]], "fractional_positions": {"Sr": "0.0000 0.0036 0.9975; 0.0000 0.9996 0.5315; 0.0000 0.5114 0.0168; 0.0000 0.5196 0.5218; 0.5000 0.9700 0.9891; 0.5000 0.9887 0.4965", "Na": "0.5000 0.5105 0.9648; 0.5000 0.5335 0.5274", "Zr": "0.2739 0.2611 0.2428; 0.2508 0.2499 0.7506; 0.2506 0.7458 0.2541; 0.2525 0.7435 0.7552; 0.7261 0.2611 0.2428; 0.7492 0.2499 0.7506; 0.7494 0.7458 0.2541; 0.7475 0.7435 0.7552", "O": "0.1877 0.2661 0.0064; 0.2779 0.0048 0.2179; 0.2602 0.2061 0.4905; 0.0000 0.2707 0.7078; 0.2155 0.9952 0.7807; 0.2922 0.7148 0.0047; 0.0000 0.7822 0.2083; 0.1870 0.4919 0.2773; 0.2074 0.7769 0.5032; 0.0000 0.7135 0.7861; 0.2800 0.4954 0.7163; 0.8123 0.2661 0.0064; 0.5000 0.3134 0.1927; 0.7221 0.0048 0.2179; 0.7398 0.2061 0.4905; 0.5000 0.2060 0.7826; 0.7845 0.9952 0.7807; 0.7078 0.7148 0.0047; 0.5000 0.7346 0.3057; 0.8130 0.4919 0.2773; 0.7926 0.7769 0.5032; 0.5000 0.7895 0.7223; 0.7200 0.4954 0.7163"}}, "notes_on_the_results": {"doubts": ["In r²SCAN+rVV10, PBEsol and the LDA the cell is polar, so its permittivity may be a frozen ferroelectric's, and far from that at room temperature."]}, "run_times": ["a search with the learned potential PET-MAD (39 atoms): 240 s on 16 vCPUs (AMD EPYC).", "a search with the learned potential PET-MAD (39 atoms): 305 s on 32 vCPUs (Intel Xeon).", "PBEsol relaxation in VASP, 7 runs (39 atoms): 295 to 619 s each on 32 vCPUs (AMD EPYC).", "PBEsol forces on displaced atoms in VASP, 8 runs (39 atoms): 923 to 1,855 s each on 32 vCPUs (AMD EPYC, Intel Xeon).", "r²SCAN+rVV10 relaxation in VASP, 2 runs (39 atoms): 1,283 to 1,417 s each on 32 vCPUs (AMD EPYC).", "PBEsol permittivity and Born charges by perturbation theory in VASP, 2 runs (39 atoms): 1,413 to 1,591 s each on 32 vCPUs (AMD EPYC).", "r²SCAN+rVV10 forces on displaced atoms in VASP, 11 runs (39 atoms): 628 to 1,925 s each on 32 vCPUs (AMD EPYC, Intel Xeon).", "r²SCAN+rVV10 forces on a crystal that slides across the grid in VASP, 5 runs (39 atoms): 444 to 3,557 s each on 16 vCPUs (AMD EPYC, Intel Xeon).", "r²SCAN+rVV10 relaxation under constant forces in VASP, 2 runs (39 atoms): 983 to 1,472 s each on 32 vCPUs (AMD EPYC).", "r²SCAN+rVV10 levels on a fine mesh in VASP (39 atoms): 682 s on 32 vCPUs (Intel Xeon).", "PBEsol relaxation under constant forces in VASP (39 atoms): 398 s on 32 vCPUs (AMD EPYC).", "PBEsol levels on a fine mesh in VASP, 2 runs (39 atoms): 557 to 583 s each on 32 vCPUs (AMD EPYC).", "LDA relaxation in VASP (39 atoms): 317 s on 32 vCPUs (Intel Xeon).", "LDA forces on displaced atoms in VASP, 3 runs (39 atoms): 586 to 1,113 s each on 32 vCPUs (AMD EPYC).", "LDA permittivity and Born charges by perturbation theory in VASP (39 atoms): 1,061 s on 32 vCPUs (AMD EPYC).", "LDA relaxation under constant forces in VASP (39 atoms): 275 s on 32 vCPUs (AMD EPYC).", "LDA levels on a fine mesh in VASP (39 atoms): 463 s on 32 vCPUs (Intel Xeon).", "HSE06 single point in VASP (39 atoms): 1,266 s on 32 vCPUs (Intel Xeon).", "dielectric-dependent hybrid single point in VASP (39 atoms): 949 s on 32 vCPUs (Intel Xeon)."]}